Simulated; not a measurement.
{"formula": "Mg3CdO4", "space_group": "Pmn2_1", "property": "surface energy and band edges", "of": {"face": "(1 1 0)", "termination": "CdO, with MgO at 0.35 Å beneath it as cut"}, "method": {"name": "r²SCAN on a slab, with HSE06 for the band edges that are marked so", "program": "dft", "known_error": "In our tests on ten faces, ionisation energies were on average 0.4 eV off in HSE06 and 0.8 in r²SCAN, and up to 1.1 and 1.7 too low (MgO), and seven faces' affinities 0.3 and 0.4 eV off on average, and up to 0.9 and 1.2; the surface energy is untested."}, "notes": ["The band edges are the crystal's own, and leave out the face's states in the gap.", "The cut breaks 8.6 Mg–O (1.97 to 2.00 Å) and 4.3 Cd–O (2.18 Å) bonds per nm², for the two new faces together.", "The slab is bare and stoichiometric. A learned potential (PET-OMat) chose its cut and starting positions, from which r²SCAN relaxed it, with its middle held. A reconstruction may have been missed.", "The remaining notes are on the crystal's structure and ground state.", "The gap in r²SCAN is typically 20 to 30% too narrow, by our tests."], "caution": "The crystal's structure or ground state is in some doubt; see the notes after the results.", "values": {"surface_energy_J_per_m2": 1.35, "ionisation_energy_eV": 6.02, "electron_affinity_eV": 3.25, "ionisation_energy_hse06_eV": 6.64, "electron_affinity_hse06_eV": 2.92, "gap_at_face_eV": 2.42, "filled_surface_states_above_valence_top_eV": 0.35, "tensile_surface_stress_averaged_over_directions_N_per_m": -0.5, "outer_atoms_move_out_from_slab_middle_A": {"O": -0.1, "Cd": -0.15}}, "structure": {"cell": {"a": 6.705, "b": 5.798, "c": 5.269}, "sites": [["Mg", "2a", 0, 0.1748, 0], ["Mg", "4b", 0.2488, 0.6642, 0.0006], ["Cd", "2a", 0, 0.8355, 0.5057], ["O", "2a", 0, 0.1978, 0.6256], ["O", "2a", 0, 0.8402, 0.0797], ["O", "4b", 0.2311, 0.3457, 0.127]], "relaxed_in": "r²SCAN", "starting_structure": "a calculated one from the Alexandria database", "slab": {"atoms": 80, "thickness_A": 21.9, "surface_cell": {"a": 5.27, "b": 8.86, "gamma": 90.0}}}, "ground_state": {"method": "r²SCAN", "program": "dft", "energy_above_hull_meV_per_atom": 106, "magnetic_order": "none"}, "notes_on_the_results": {"notes": ["The remaining notes are on the crystal's structure and ground state.", "Another structure of this formula, one built by analogy with a form of Ca₃CdO₄, in space group Cmmm, lies 29 meV per atom below the crystal."]}, "run_times": {"this_property": ["The learned potential PET-OMat, first guess at the structure, which DFT may not use (16 atoms): 9 s on 4 vCPUs (Intel Xeon).", "The learned potential PET-OMat, screening and relaxations of candidate slabs, 3 runs (at most 128 atoms): from 80 s (1 face) to 4.7 min (13 faces) on 16 vCPUs, summing to 8.1 min.", "r²SCAN relaxation in a fixed cell, 6 runs (cell with vacuum, 4 steps): from 12 s (32 atoms, 12 k-points) to 32 s (80 atoms, 8 k-points) on 16 vCPUs (AMD EPYC), summing to 2.0 min.", "r²SCAN single point, 8 runs: from 8 s (16 atoms, 60 k-points) to 61 s (48 atoms, 12 k-points, cell with vacuum) on 4 vCPUs (AMD EPYC), summing to 3.2 min.", "r²SCAN single point, 5 runs (cell with vacuum): from 12 s (32 atoms, 16 k-points) to 27 s (80 atoms, 12 k-points) on 16 vCPUs (AMD EPYC), summing to 99 s.", "r²SCAN single point with band energies, 3 runs (cell with vacuum): from 39 s (48 atoms, 12 k-points, bands at 22 k-points) to 72 s (48 atoms, 16 k-points, bands at 38 k-points) on 16 vCPUs (AMD EPYC), summing to 2.8 min.", "r²SCAN single point with band energies, 2 runs (16 atoms, bands at 1 k-point): 8 s (36 k-points) and 12 s (54 k-points) on 4 vCPUs (AMD EPYC).", "HSE06 single point with band energies (16 atoms, 54 k-points, bands at 2 k-points): 26 s on 16 vCPUs (AMD EPYC).", "HSE06 single point, 3 runs (cell with vacuum): from 34 s (32 atoms, 9 k-points) to 80 s (48 atoms, 6 k-points) on 16 vCPUs (AMD EPYC), summing to 2.5 min.", "Together these used 4.9 vCPU-hours.", "These runs were for 3 cuts of its faces together."]}}